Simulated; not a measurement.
{"property": "capture of carriers at a defect's level", "host": "silicon", "formula": "Si", "space_group": "Fd-3m", "defect": "As on a site of Si next to Te on a site of Si", "symbol": "As_Si–Te_Si", "level": "(+2/+1)", "series": ["Capture at the levels of As_Si–Te_Si in silicon", "Capture at the (+2/+1) level of As_Si in silicon, alone and with a neighbouring defect", "Capture at the (+2/+1) level of Te_Si in silicon, alone and with a neighbouring defect"], "method": "Every value is calculated by DFT, and not measured, in our plane-wave PAW DFT code. Each is under its method's name: the screened hybrid HSE06; DD-r²SCAN, which is r²SCAN with a share of 1/ε∞ = 0.089 of unscreened exact exchange; the middle-range hybrid HISS; or plain r²SCAN, whose gap is too narrow. The cell has 216 sites, on r²SCAN's lattice, with a shifted 2×2×2 k-mesh and smooth cutoffs centred on 300 eV (HSE06 and HISS) and 390 eV (DD-r²SCAN and r²SCAN). Each charge's start came from a search of many sites, shapes and spins in r²SCAN and HSE06, on an earlier build. HSE06 relaxed those starts. To find two states that a downhill path joins, one charge's structure is then given the other charge and relaxed. Each method relaxed both states at those spins, and followed each along the line through the minima, with closed shells kept unpolarised. Lower electronic states were searched for at both minima's structures, and not at the other points. The points take a looser SCF tolerance than the default, which moved a test's energy by under 0.2 meV. Where the carrier leaves its orbital on the defect, the difference of the two curves is extended as a straight line. Levels have Kumagai and Oba's correction (Phys. Rev. B 89, 195205), and count from that method's own band edges. Cross-sections follow Alkauskas, Yan and Van de Walle (Phys. Rev. B 90, 075202), on each method's anharmonic curves. All take HSE06's electron–phonon coupling with the bands within 26 meV of the edge, uncorrected for the cell's charge, and a point charge's Sommerfeld factor at HSE06's harmonic mean mass. That analysis is by our own code. There is no spin–orbit coupling, dispersion term, vibrational entropy or narrowing of the gap by vibrations.", "lab_check": {"result": "This kind missed most of the marks that were set before it was compared with measurements. Only its levels passed. The figures are HSE06's, mostly for Si, Ge and GaN, and no gate oxide or silicon nitride was checked.", "levels": "Passed in HSE06 and DD-r²SCAN, and missed in the other two. 55 of 57 were found, and missed by 0.13 eV on average (10% of the gap), and by up to 0.67. DD-r²SCAN's missed by 0.13, HISS's by 0.18 and r²SCAN's by 0.28. Differences within a host missed by 0.14 eV, which is 90% of their mean size, though those over 0.2 eV had the right sign in 93% of pairs. The only three in oxides (Ga₂O₃ and ZnO) were all about 0.4 eV too shallow (34 to 71% of their depth). HSE06's gaps of GaN and AlN are 8% too narrow, and the other hybrids' 5 to 16% too wide. Oxides' gaps may be further off.", "relaxation_energies": "Missed. 20 were too large by 0.17 eV on average (53% of the measured mean), as an offset and not a factor, and the other hybrids' were larger still. In GaN about 0.07 eV of that comes from how the measured ones are defined. Changes within a host were good to 28%, and those over 0.1 eV had the right sign in 96% of pairs. Ten phonon energies were 37% too low, largely as they leave out the ions beyond the cell.", "light": "Missed. All 16 energies were too low, by 0.45 eV on average (17%; DD-r²SCAN's missed by 12% and HISS's by 11%) and by up to 1.3 in ZnO, though changes over 0.2 eV within a host all had the right sign. Ten widths in GaN were within 11% on average, but their order was unreliable.", "cross_sections": "Missed badly. 30 of 44 got a value. The 16 that release under three times their relaxation energy were off by a median factor of 10, and by up to 10⁵. The other 14 were off by a median factor of about 6,000, and by up to 10¹⁰ or more, nearly all too low, as were all 7 at attractive centres.", "barriers": "Missed. The cross-sections' own had a value for only 11, which missed by 0.02 eV on average, or as much as their size. Of the 16 classical barriers on the curves, 8 were under 0.1 eV, and the rest were 0.12 to 2.3 eV. So a high barrier or a small cross-section here doesn't show that the real capture is slow."}, "known_error": "A random sample, of 69 levels of 25 defects, was repeated in HSE06 in a cell about twice as large, at one k-point. In gaps over 2 eV the levels moved by 0.3% of the gap on average, the relaxation energies by 1.5% of their mean and the barriers by 5% of theirs. In narrower gaps those were 1.3%, 7% and 27%, the last mostly in a few cases. Cross-sections typically moved under twofold, but at worst by over 10⁵ (in Ge). By the later, fuller set of those repeats, about one in nine distances between the minima, and one in seven Huang–Rhys factors, moved by 10% or more. Searching 26 crossings in all coordinates changed their barriers by about 20% of their mean, and lowered 5 by over 0.1 eV. In a small cell, VASP's HSE06 repeated 172 sums of the two relaxation energies to 0.3% of their mean in the wider gaps, and to 0.5% in the narrower. In one more it ended in another electronic state, and was 55% higher. A barrier that rests on an extended curve is rough. Searching 61 defects again, with three times the random moves, found a lower state at 7 of their 183 stable charges (4%).", "definitions": "Q is the mass-weighted distance along the straight line from the higher charge's minimum (x = 0) to the lower's (x = 1). A charge's relaxation energy is its energy at the other's structure above its own minimum. Its phonon energy is from the cell's curvature along Q about that minimum, and its Huang–Rhys factor counts the phonons in its relaxation. A barrier on the curves is the least classical energy at which the two states meet, with the carrier at its band's edge. Tunnelling or a crossing off the line can make a real activation energy far lower, and a repulsive centre's field adds to it. Marcus's is (released − λ)²/4λ, for the mean relaxation energy λ, where the two are within twofold. A capture is inverted if it releases more than the final charge's relaxation energy. Light's energies are vertical ones, between the level and that band's edge. They're given where they lie in the gap and both charges keep the carrier on the defect, and don't show that it glows. A width is at half height, for a Gaussian. It takes one vibration along the line for all those in the cell, and so is narrower than they would give wherever soft and stiff ones both take part. A cross-section is for direct capture by many phonons alone, into one final structure, and is the coefficient over √(3kT/m), with the density-of-states mass. It leaves out capture through excited or hydrogen-like states, other vibrations, Auger capture and light, so a real one can be far larger. The carrier is taken to be in its band, though many oxides trap holes by themselves. A host's atom between the sites, with an empty site beside it, has sometimes just swung aside by about 1 Å, with its bonds whole. A small v is a vacancy.", "notes_with_values_in_HSE06_unless_they_name_another_method": ["Some of these results are doubtful; see the notes after them."], "band_gap_eV": {"HSE06": 1.14, "DD-r²SCAN": 1.15, "HISS": 1.42, "r²SCAN": 0.77}, "level_above_valence_band_eV": {"HSE06": 0.07, "DD-r²SCAN": 0.09, "HISS": 0.29, "r²SCAN": -0.12}, "distance_between_the_minima_u½Å": {"HSE06": 6.17, "DD-r²SCAN": 5.86, "HISS": 5.76, "r²SCAN": 5.89}, "longest_move_of_an_atom_Å": {"HSE06": 0.65, "DD-r²SCAN": 0.61, "HISS": 0.61, "r²SCAN": 0.61}, "states": [{"charge": 2, "net_spin_μB": 1, "structure_in_HSE06": "One Te lies on a 4-fold site of Si, with 3 Si at 2.58 Å and 1 As at 2.96 Å. One As lies 0.48 Å from a 4-fold site of Si, with 3 Si at 2.37 Å and 1 Te at 2.96 Å. Those two atoms are 2.96 Å apart.", "relaxation_is_a_rough_one_from_an_extended_curve_in": "r²SCAN", "relaxation_energy_eV": {"HSE06": 0.42, "DD-r²SCAN": 0.41, "HISS": 0.45, "r²SCAN": 0.38}, "phonon_energy_meV": {"HSE06": 12, "DD-r²SCAN": 12, "HISS": 13, "r²SCAN": 12}, "Huang_Rhys_factor": {"HSE06": 36.0, "DD-r²SCAN": 35.0, "HISS": 36.0, "r²SCAN": 32.0}}, {"charge": 1, "net_spin_μB": 0, "structure_in_HSE06": "One Te lies on a 4-fold site of Si, with 3 Si at 2.58 Å. One As lies between the sites, with 3 Si at 2.36 Å. A 4-fold site of Si is empty, 2.27 Å from the Te and 1.14 Å from the As. Those two atoms are 3.41 Å apart.", "relaxation_energy_eV": {"HSE06": 0.31, "DD-r²SCAN": 0.27, "HISS": 0.29, "r²SCAN": 0.24}, "phonon_energy_meV": {"HSE06": 13, "DD-r²SCAN": 13, "HISS": 13, "r²SCAN": 12}, "Huang_Rhys_factor": {"HSE06": 23.0, "DD-r²SCAN": 21.0, "HISS": 22.0, "r²SCAN": 20.0}}], "electron_capture": {"reaction": "As_Si–Te_Si(+2) + e⁻ → As_Si–Te_Si(+1)", "centre": "attractive", "energy_released_eV": {"HSE06": 1.07, "DD-r²SCAN": 1.06, "HISS": 1.13, "r²SCAN": 0.89}, "barrier_on_the_curves_eV": {"HSE06": "not found, as the level stops moving", "DD-r²SCAN": "not found, as the level stops moving", "HISS": "not found, as the level stops moving", "r²SCAN": "not found, as the level stops moving"}, "Marcus's_barrier_eV": {"HSE06": 0.34, "DD-r²SCAN": 0.38, "HISS": 0.39, "r²SCAN": 0.27}, "emitted_light_eV": {"HSE06": 0.76, "DD-r²SCAN": 0.79, "HISS": 0.84, "r²SCAN": 0.65}, "its_width_at_0_K_eV": {"HSE06": 0.07, "DD-r²SCAN": 0.07, "HISS": 0.08, "r²SCAN": 0.06}, "no_cross_section": "The curves give none."}, "hole_capture": {"reaction": "As_Si–Te_Si(+1) + h⁺ → As_Si–Te_Si(+2)", "centre": "repulsive", "energy_released_eV": {"HSE06": 0.07, "DD-r²SCAN": 0.09, "HISS": 0.29, "r²SCAN": -0.12}, "barrier_on_the_curves_eV": {"HSE06": 0.09, "DD-r²SCAN": 0.07, "HISS": 0.02, "r²SCAN": 0.15}, "Marcus's_barrier_eV": {"HSE06": 0.06, "DD-r²SCAN": 0.05, "HISS": 0.0, "r²SCAN": 0.15}, "absorbed_light_that_frees_the_carrier_eV": {"HSE06": 0.38, "DD-r²SCAN": 0.36, "HISS": 0.58, "r²SCAN": 0.13}, "direct_multiphonon_cross_section_at_300_K_cm²": {"HSE06": 4.5e-18, "DD-r²SCAN": 8.7e-18, "HISS": 9.7e-17, "r²SCAN": 9.2e-20}, "its_range_among_the_hybrids_in_decades": 1.3, "in_HSE06": {"coupling_eV_per_u½Å": 0.0047, "coupling_taken_at": "As_Si–Te_Si(+2)", "Sommerfeld_factor_at_300_K": 0.042, "coefficient_at_300_K_cm³_per_s": 6.9e-11, "cross_section_cm²": {"150 K": 1e-19, "450 K": 1.6e-17}, "its_activation_energy_near_300_K_eV": 0.1}}, "agreement_between_methods": {"the_level_lies": {"in the gap's lower half": "HSE06, DD-r²SCAN and HISS", "outside the gap": "r²SCAN"}, "the_electron's_capture_is": {"inverted": "HSE06, DD-r²SCAN, HISS and r²SCAN"}, "the_hole's_capture_is": {"not inverted": "HSE06, DD-r²SCAN, HISS and r²SCAN"}, "range_of_λ_among_the_hybrids_as_percent_of_its_mean": 8}, "atoms_in_HSE06": {"orbital_that_takes_the_carrier": "By Löwdin's projections at x = 0.5 and one k-point, which can make like atoms differ, it has 48% on As1 (mostly p) and 9% on Te1 (mostly p), and 6% on the half of the atoms that is furthest from the defect.", "bonds_and_near_distances_that_change_most_Å_from_+2_to_+1": ["Te1–As1 2.955 → 3.408", "Si2–As1 2.370 → 2.355", "Si3–As1 2.370 → 2.355", "Si1–As1 2.370 → 2.355", "Si7–Si3 2.358 → 2.348", "Si8–Si2 2.358 → 2.348"], "columns": "atom | place at x = 0, in Å from the defect's middle | move to x = 1, in Å | moments at x = 0 and 1, in μB", "nearest_atoms": ["Te1 | 0.85 -0.85 0.85 | -0.11 0.11 -0.11 | 0.16 0.00", "As1 | -0.85 0.85 -0.85 | -0.37 0.37 -0.37 | 0.39 0.00", "Si1 | 0.81 2.04 -2.04 | 0.03 -0.03 0.03 | 0.03 0.00", "Si2 | -2.04 -0.81 -2.04 | 0.03 -0.03 0.02 | 0.03 0.00", "Si3 | -2.04 2.04 0.81 | 0.03 -0.03 0.03 | 0.03 0.00", "Si4 | 2.32 -2.32 -0.68 | -0.03 0.03 0.04 | 0.02 0.00", "Si5 | 2.32 0.68 2.32 | -0.03 -0.04 -0.03 | 0.02 0.00", "Si6 | -0.68 -2.32 2.32 | 0.04 0.03 -0.03 | 0.02 0.00", "Si7 | -3.31 0.56 2.14 | 0.01 -0.01 0.02 | 0.01 0.00", "Si8 | -3.31 -2.14 -0.56 | 0.01 -0.02 0.01 | 0.01 0.00"]}, "curves_in_HSE06": {"columns": "x | Q in u½Å | the cell's energy in eV above its own minimum, of As_Si–Te_Si(+2) | of As_Si–Te_Si(+1). Brackets mark a point that the curve leaves out, as one charge's electrons are changing their state there or before it, and a dash one that wasn't obtained.", "points": ["-1.46 | -8.99 | 2.638 | –", "-1.13 | -6.95 | 1.421 | –", "-0.81 | -5.01 | 0.657 | (1.172)", "-0.46 | -2.86 | 0.178 | 0.635", "0.00 | 0.00 | 0.000 | 0.313", "0.17 | 1.03 | 0.015 | 0.247", "0.33 | 2.06 | 0.053 | 0.187", "0.50 | 3.09 | 0.110 | 0.125", "0.67 | 4.11 | 0.186 | 0.066", "0.83 | 5.14 | 0.287 | 0.019", "1.00 | 6.17 | 0.421 | 0.000", "1.46 | 9.03 | (0.764) | 0.233", "1.72 | 10.62 | – | 0.625", "2.04 | 12.58 | – | 1.398", "2.39 | 14.73 | – | 2.563"]}, "host_crystal": {"primitive_cell_Å": ["0.0000 2.7221 -2.7221", "-2.7221 -2.7221 0.0000", "0.0000 2.7221 2.7221"], "supercell_matrix": [[-3, -6, -3], [-3, 0, 3], [-3, 0, -3]], "nearest_image_Å": 16.3, "means_over_directions_in_HSE06": {"optical_permittivity": 11.22, "static_permittivity": 11.2}, "masses_of_one_band_and_valley_in_HSE06": {"electron": {"density_of_states": 0.32, "harmonic_mean": 0.26}, "hole": {"density_of_states": 0.57, "harmonic_mean": 0.22}}}, "notes_on_the_results": {"notes_with_values_in_HSE06_unless_they_name_another_method": ["In As_Si–Te_Si(+1), As has left its site.", "In the search for starts this pair at +2 lay above its separated parts at every Fermi level, so there it isn't bound, and would last only while they can't move.", "In HSE06, DD-r²SCAN, HISS and r²SCAN the level stops moving along the line before it reaches the conduction band. An excited state, which an extended curve may follow, or other motions could still take it there, so this doesn't show that electrons are captured slowly.", "In HSE06, DD-r²SCAN, HISS and r²SCAN an atom moves by over 0.6 Å, so one straight vibration describes the change only roughly.", "In r²SCAN the level lies outside the gap, so one of the two charges would give up its carrier to a band."]}, "run_times": ["HSE06 relaxation and search for lower electronic states in our DFT code, 3 runs (216 atoms): 32 to 46 s each on one H100.", "HSE06 in our DFT code: both charges' relaxations, the points of both curves, and the searches for lower electronic states (216 atoms): 315 s on one H100.", "HSE06 relaxation of the perfect supercell, and band edges in the primitive cell, in our DFT code (216 atoms): 23 s on one H200.", "HSE06 electron–phonon couplings with the band edges in our DFT code (216 atoms): 228 s on one H100.", "DD-r²SCAN in our DFT code: both charges' relaxations, the points of both curves, and the searches for lower electronic states (216 atoms): 551 s on one H100.", "DD-r²SCAN relaxation of the perfect supercell, and band edges in the primitive cell, in our DFT code (216 atoms): 20 s on one H200.", "HISS in our DFT code: both charges' relaxations, the points of both curves, and the searches for lower electronic states (216 atoms): 355 s on one H100.", "HISS relaxation of the perfect supercell, and band edges in the primitive cell, in our DFT code (216 atoms): 29 s on one H100.", "r²SCAN in our DFT code: both charges' relaxations, the points of both curves, and the searches for lower electronic states (216 atoms): 3,468 s on 32 vCPUs (AMD EPYC 9755).", "r²SCAN relaxation of the perfect supercell, and band edges in the primitive cell, in our DFT code (216 atoms): 44 s on 32 vCPUs (AMD EPYC)."]}